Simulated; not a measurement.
{"formula": "MgTaCo2", "space_group": "P4/mmm", "property": "Bader charges", "method": {"name": "r²SCAN, with Bader's analysis of the density", "program": "our DFT code", "known_error": "In our tests on over 100 crystals, our DFT code's and VASP's mean charges of an element differed by 0.01 e in the median, and by about 0.3 e at most, in perchlorates, where our DFT code's match a calculation with all the electrons."}, "notes": ["A Bader charge is not an oxidation state: in a salt it's usually smaller, and in an alloy it also counts how the atoms share the space.", "Our own script averages the atoms' charges, and gives any maximum of the density on a bond between two like atoms of a non-metal or metalloid to those atoms.", "Electrons between the atoms, as in an electride, count as an atom's unless the density has a maximum there.", "The values leave out spin–orbit coupling.", "The remaining notes are on the crystal's structure and ground state.", "r²SCAN puts the magnetic metals Cr, Fe and Co too low in energy beside many of their compounds, so one that has been made can seem unstable, most of all where that element is among its competing phases.", "r²SCAN can give a metal moments that are too large, or that the real one lacks, and can choose the wrong order."], "values": {"mean_charges_e": {"Mg": 1.56, "Ta": 0.96, "Co": -1.26}, "mean_basin_volumes_Å3": {"Mg": 5.8, "Ta": 14.4, "Co": 19.0}}, "structure": {"cell": {"a": 3.046, "c": 6.278}, "sites": [["Mg", "1a", 0, 0, 0], ["Ta", "1b", 0, 0, 0.5], ["Co", "2h", 0.5, 0.5, 0.2788]], "relaxed_in": "r²SCAN", "starting_structure": "a calculated one from the Alexandria database"}, "ground_state": {"method": "r²SCAN", "program": "our DFT code", "energy_above_hull_meV_per_atom": 7, "magnetic_order": "antiferromagnetic"}, "run_times": {"this_property": ["Our DFT code, r²SCAN single point with Bader charges (8 atoms, 768 k-points, spin-polarised): 54 s on 4 vCPUs (AMD EPYC)."]}}